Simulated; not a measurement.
{"formula": "SrTa2Ir2", "space_group": "I4/mmm", "property": "optical response and colour of a metal", "method": {"name": "r²SCAN", "program": "dft", "known_error": "In our tests on 21 metals, its reflectance near 633 nm missed the measured one by 4 percentage points in the median, but by 19 to 28 in copper, TiN and AuAl₂, and in an earlier test by 38 in VN."}, "notes": ["The spectrum is that of independent particles, without local fields or spin–orbit coupling. The free electrons' damping isn't calculated, but taken as 0.1 eV. The transitions between bands are smeared by 0.1 eV, and their lifetimes, which would smooth peaks and dips, are left out.", "A reflectance is a flat surface's at normal incidence, and the colour is that of its mirror reflection in daylight. They and ε are means over polarisations. The film is free-standing and has that mean ε, and the sunlight is AM1.5G. The sphere is far smaller than the wavelength, and a value for a range is a mean over photon energy. The dip is the lowest clear local minimum from 390 to 750 nm, and its place is only rough.", "The lowest plasmon is taken as the first energy at which ε₁ rises through zero with an ε₂ under 2, or under 5 if that zero is sharp. The strongest peak of energy loss can lie far higher. Over 8 eV ε₁ often grazes zero, so the plasmon can be many eV wide, and another zero could have counted. Its energy hasn't been tested against measurement."], "structure": {"cell": {"a": 4.467, "c": 10.672}, "sites": [["Sr", "2a", 0, 0, 0], ["Ta", "4d", 0, 0.5, 0.25], ["Ir", "4e", 0, 0, 0.3717]], "relaxed_in": "r²SCAN", "starting_structure": "a calculated one from the Alexandria database"}, "values": {"unscreened_plasma_energy_of_free_electrons_eV": 3.87, "least_unscreened_plasma_energy_over_polarisations_eV": 2.84, "polarisation_of_plasmon_and_onset": "across c", "lowest_plasmon_eV": 14.64, "interband_onset_eV": null, "reflectance_percent": {"450 nm": 44, "550 nm": 41, "633 nm": 42, "650 nm": 42}, "permittivity_at_633_nm": {"ε1": 5.6, "ε2": 15}, "dip_in_reflectance": {"wavelength_nm": 510, "reflectance_percent": 39}, "interband_ε2": {"0.5 eV": 29, "0.75 eV": 40, "1 eV": 25, "1.25 eV": 16, "1.5 eV": 13, "2 eV": 15, "3 eV": 11, "5 eV": 11}, "colour_CIELAB": {"L*": 70, "a*": 3, "b*": -2, "C*": 4}, "sunlight_absorbed_by_an_opaque_piece_percent": 51, "daylight_through_a_10_nm_film_percent": 33, "width_of_hyperbolic_range_eV": 0.0, "absorption_of_a_small_sphere_in_water_um2_per_um3": {"400 to 700 nm": 13, "700 to 1350 nm": 8.3}, "mean_interband_ε2_from_800_to_2500_nm": 25}, "ground_state": {"method": "r²SCAN", "program": "dft", "energy_above_hull_meV_per_atom": 0, "magnetic_order": "none"}, "notes_on_the_results": {"notes": ["The free electrons' plasma energy is 3.87 eV (4.3 across c and 2.8 along c). The plasmon is given for light polarised across c, where the crystal conducts best. That polarisation's ε₁ first rises through zero at 1.45 eV, but with an ε₂ of 10 that is too damped to count as a plasmon. The lowest zero that is sharp, or has little loss, is the plasmon at 14.64 eV.", "Up to 8 eV, the mean ε₂ of the transitions between bands has local peaks of 39 at 0.7 eV and 14 at 4.3 eV. For light polarised across c, the ε₂ of the transitions between bands is already over 1 at 0.3 eV, the lowest energy that is looked at, so no onset is given. A clear window, in which it stays under 1 just above the plasmon, is looked for only where the plasmon lies under 5 eV.", "At 633 nm, by axis, ε is 5.5 + 10i across c and 5.7 + 24i along c. Depending on the polarisation, it reflects 36% across c and 53% along c, a contrast of 17 points.", "Between 0.5 and 5 eV, a small sphere of it in water absorbs with its most prominent peak at 3.40 eV, where its cross-section for each volume is 24 μm² per μm³ and ε is 1.3 + 8.3i for the polarisation that absorbs most. By 5 eV that cross-section has risen further, to 43. The sphere's plasmon needs ε₁ near −3.5 and a small ε₂.", "From 0.37 eV to 1.45 eV, ε₁ is negative for one polarisation and positive for another, and that is the widest of several such stretches. But to count as hyperbolic it has to be larger in size than ε₂ in both, and no such range is 0.05 eV wide. Within that stretch it comes nearest at 0.54 eV, where ε is −23 + 42i across c and 20 + 39i along c."]}, "run_times": {"this_property": ["r²SCAN single point with independent-particle optics (5 atoms, 576 k-points, 56 empty bands): 3.1 min on 4 vCPUs (AMD EPYC)."]}}